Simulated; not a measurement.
{"formula": "NaCa3IrO6", "space_group": "R-3c", "property": "a calculation that gave no result", "of": {"calculation": "magnetocrystalline anisotropy", "settings": {"functional": "r2SCAN", "self-consistent": false}}, "method": {"name": "magnetocrystalline anisotropy, for the crystal as relaxed in r²SCAN", "program": "dft"}, "notes": ["The remaining notes are on the crystal's structure and ground state.", "The magnetic orders were compared without spin–orbit coupling, which is strong on Ir, and can change which is lowest.", "r²SCAN can choose the wrong magnetic order, or give one to a crystal that really has none."], "caution": "The crystal's structure or ground state is in some doubt; see the notes after the results.", "structure": {"cell": {"a": 9.233, "c": 11.125}, "sites": [["Na", "6a", 0, 0, 0.25], ["Ca", "18e", 0.3552, 0, 0.25], ["Ir", "6b", 0, 0, 0], ["O", "36f", 0.0316, 0.1903, 0.3996]], "relaxed_in": "r²SCAN", "starting_structure": "a calculated one from the Materials Project"}, "ground_state": {"method": "r²SCAN", "program": "dft", "energy_above_hull_meV_per_atom": 0, "magnetic_order": "antiferromagnetic"}, "notes_on_the_results": {"notes": ["The anisotropy is not settled, since second variation couldn't be solved, and self-consistent runs alone aren't made for an order of so low a symmetry. The finest k-mesh has 36 points, with a smearing of 0.05 eV.", "The remaining notes are on the crystal's structure and ground state.", "In its magnetic order, a distortion strains the crystal by up to 1.1% and shifts atoms by up to 0.05 Å, which is averaged out in the structure that is given.", "The ground state's band edges weren't searched for again with spin–orbit coupling, so its gap with that may be too wide.", "Without a U, the gap in r²SCAN of a compound with moments on an open d shell can be several times too narrow.", "By the formula's charges, its Ir has four 5d electrons, and in an octahedron spin–orbit coupling usually leaves such an ion with no moment (J = 0). So the real crystal may well have no moments on Ir, and no order of them. In our tests K₂OsBr₆ and Ba₂YIrO₆ kept their moments even with the coupling, though both are really non-magnetic (Warzanowski et al., doi:10.1103/PhysRevB.108.125120, 2023; and Hammerath et al., arXiv:1707.06027, 2017)."]}, "run_times": {"this_calculation": ["r²SCAN single point with force-theorem magnetic anisotropy, stopped by an error (44 atoms, 36 k-points, spin-polarised): 2.2 min on 16 vCPUs (Intel Xeon).", "r²SCAN single point (44 atoms, 36 k-points, spin-polarised): 48 s on 16 vCPUs (Intel Xeon).", "pymatgen, Ewald sums of magnetic dipoles: 1 s on 4 vCPUs (Intel Xeon).", "Together these used 48 vCPU-minutes."]}}